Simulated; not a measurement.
{"property": "core-level binding energies and their shifts (XPS)", "surface": "bare β-Si₃N₄(10-10)", "species": "EtSH (ethanethiol), adsorbed whole. Its S is bonded to 1 Si of the surface.", "structure_from": "r²SCAN+rVV10 in our DFT code relaxed it, after a search with a learned potential. It's the lowest structure found in which the adsorbate stays whole, and its reactions, which may lead lower, weren't searched for. In that functional it lies at -1.83 eV from the clean slab and the free adsorbate.", "slab": "The slab was cut from the bulk crystal, with six planes of Si. Its lowest layers are held at the bulk's places, and their cut bonds are capped with H. Its top was annealed with the learned potential PET-MAD-S 1.6, and r²SCAN+rVV10 then chose among several forms. Here its cell has 36 Si, 48 N, 18 H, 2 C and S in all, on 1.32 nm², which makes 0.76 of the added species per nm². This is the cleaved face, on which half of the threefold Si atoms have sunk towards a fourth N. It has states in the gap.", "definition": "A binding energy is the energy that takes one electron out of that atom's core shell, with the other electrons relaxed and the nuclei held, as in the main line of an X-ray photoelectron spectrum (XPS). It counts from the clean face's vacuum level, with the substrate's own lines held where they are on the clean face, as spectra are aligned in practice. A measured spectrum counts from the sample's Fermi level, and so lies several eV lower, so it's the distances between the lines here, the substrate's included, that compare with one. A shift is this line less the other, so that a positive one is a higher binding energy. Its initial-state part is the change in the depth of the shell's Kohn–Sham level without a hole, and its final-state part is the rest, which is negative where the hole is better screened. Satellites, multiplets and vibrations are left out.", "method": "Plane-wave PAW DFT in VASP 6.6.1, in r²SCAN, HSE06 and PBEsol, all on that one structure, with a cutoff of 450 eV, real-space projectors, Gaussian smearing of 0.05 eV, the Γ point, and the Coulomb kernel cut off across the vacuum. The PAW files are Si_GW, N_GW, H, C and S_GW. Each energy is the difference of two self-consistent total energies, with and without the hole (ΔSCF). The hole is spherical and has no spin, and the rest of the core is frozen. The runs have no spin. The electron leaves the slab. Our own classical correction turns the thin slab, with a hole in every cell, into a thick solid with one hole. It treats the hole as a charge in a layered dielectric (after Komsa and Pasquarello, Phys. Rev. Lett. 110, 095505, 2013), whose permittivity is the slab's own answer to a field in r²SCAN. With a hole the bands' fillings are held, with few or no empty bands, so VASP's warnings of too few bands and of their order are expected. The energy is minimised until a step gains under 3 meV, or for at most 16 steps (twice, if those still gain over 30), in PBEsol from the ground state's orbitals, and then in each other functional from the last one's. That aims at the state which grows out of the ground state, though where the hole pulls an empty level down, electrons can drift into it. Charges are Bader's, from critic2, and count the hole's own. They're only a rough guide to a shift, since a hole makes its atom's basin swell, and the border between two atoms of one element moves easily. So a species' gain of Bader electrons overstates what the hole draws from the slab, most of all where its atom is bonded to the surface. A bond here is a distance within about 0.4 Å of the sum of two covalent radii.", "scale": "The calculation gives only differences, so each functional is made to match one measured line of each element, which no shift depends on: S 2p3/2 at 170.2 eV in H2S gas (as given by Jolly, 1980); C 1s at 290.84 eV in CH4 gas (as given by Wang and Chong, 2025); Si 2p3/2 at 107.1 eV in SiH4 gas (our estimate from the 107.3 eV that Ozaki et al., 2016 give for Si 2p, which we take for the doublet's centre); N 1s at 405.52 eV in NH3 gas (as given by Jana and Herbert, 2023).", "known_errors": "Our lab check was on OH, water and small molecules on oxides, half of them on TiO₂. r²SCAN missed 14 measured shifts between two lines of one element in one sample by 0.30 eV on average, or 11% of their mean size (HSE06 by 0.31 eV and PBEsol by 0.29 eV), and by 1.1 at most, and had the right sign in 14 of the 14 of 0.2 eV or more. It missed 4 distances between lines of unlike elements by 0.34 eV on average, or 0.16% (HSE06 by 0.26 eV and PBEsol by 0.53 eV), and by 0.5 at most. That met our own marks. It had no case like this one, with such a species on this sort of substrate, so these values' errors may be larger. On the molecules by which we chose the PAW files, r²SCAN's shifts differed on average from those of all-electron PySCF, whose whole core relaxes, by 0.29 eV for S (6%; 6 molecules; 0.05 eV in the final-state part alone), 0.05 eV for C (1%; 10 molecules; 0.03 eV in the final-state part alone), 0.18 eV for Si (7%; 6 molecules; 0.11 eV in the final-state part alone) and 0.04 eV for N (1%; 8 molecules; 0.02 eV in the final-state part alone). In tests on a few insulators and semiconductors, a line moved by 0.03 eV on average and 0.16 at most with the holes twice as far apart, at the same coverage (21 holes, in PBEsol); by 0.03 eV on average and 0.10 at most with a thicker slab (9 holes, in PBEsol); by 0.01 eV on average and 0.08 at most with a finer k-mesh (15 holes, in PBEsol); by 0.03 eV on average and 0.13 at most with a cutoff of 600 eV and exact projectors (9 holes, in r²SCAN). Between our thin slabs of one compound, the distance of the substrate's own lines from each other varies by up to about 0.4 eV (0.7 in SrTiO₃). No shift of a surface species from a free molecule was checked against measurements, and such a one also has the error of the face's vacuum level. The lines are for this coverage, and include the field of the species in the other cells. In three PBEsol tests outside metals, a quarter of the coverage moved a line by 0.14 to 0.37 eV, or 14 to 27% of the species' change to the vacuum level. A line also depends on its structure: bonds 0.02 Å shorter moved one molecule's Hf 4f by 0.22 eV.", "substrate": {"about": "Its own lines are of a hole on one atom near the clean slab's middle, which is only 2 Å under its outermost atoms, moved by their initial-state shifts to the mean of that element's atoms there.", "binding_energy_eV": {"Si 2p3/2": {"r²SCAN": 107.39, "HSE06": 107.44, "PBEsol": 107.27}, "N 1s": {"r²SCAN": 403.51, "HSE06": 403.59, "PBEsol": 403.66}}, "standard_deviation_of_those_atoms'_levels_in_r²SCAN_eV": {"Si": 0.34, "N": 0.62}, "electronic_permittivity_in_the_slab's_middle_in_r²SCAN": 4.0, "change_of_the_vacuum_level_from_the_clean_face's_in_r²SCAN_eV": -1.26}, "lines": [{"line": "S 2p3/2", "atom": "S1", "which_is": "S in EtSH, bonded to H and C, and to Si of the surface", "atoms_like_it_with_itself": 1, "bond_lengths_ang": {"H": [1.35], "C": [1.86], "surface Si": [2.29]}, "height_over_the_clean_face's_outermost_heavy_atom_ang": 2.6, "binding_energy_eV": {"r²SCAN": 171.23, "HSE06": 171.3, "PBEsol": 171.15}, "shifts": [{"from": "free EtSH's S bonded to H and C", "eV": {"r²SCAN": 2.05, "HSE06": 2.11, "PBEsol": 1.93}, "initial-state_part_in_r²SCAN_eV": 3.62, "final-state_part_in_r²SCAN_eV": -1.57}], "in_r²SCAN": {"bader_charge_without_and_with_the_hole_e": [-0.19, -0.16], "species'_gain_of_bader_electrons_with_the_hole": 0.22, "correction_for_the_hole's_images_already_included_eV": 2.3}}, {"line": "C 1s", "atom": "C2", "which_is": "C in EtSH, bonded to 2 H, C and S", "atoms_like_it_with_itself": 1, "bond_lengths_ang": {"H": [1.09, 1.09], "C": [1.51], "S": [1.86]}, "height_over_the_clean_face's_outermost_heavy_atom_ang": 2.8, "doubt": "Its energy was slow to settle, probably as electrons drifted into a level that the hole pulls down. So every functional's value may include some or all of that transfer, and a measured line may be split, or lie higher. ", "binding_energy_eV": {"r²SCAN": 292.16, "HSE06": 292.26, "PBEsol": 292.12}, "shifts": [{"from": "free EtSH's C bonded to 2 H, C and S", "eV": {"r²SCAN": 0.62, "HSE06": 0.71, "PBEsol": 0.54}, "initial-state_part_in_r²SCAN_eV": 1.93, "final-state_part_in_r²SCAN_eV": -1.31}], "in_r²SCAN": {"bader_charge_without_and_with_the_hole_e": [-0.1, -1.02], "species'_gain_of_bader_electrons_with_the_hole": 0.19, "correction_for_the_hole's_images_already_included_eV": 2.35}}, {"line": "C 1s", "atom": "C3", "which_is": "C in EtSH, bonded to 3 H and C", "atoms_like_it_with_itself": 1, "bond_lengths_ang": {"H": [1.09, 1.09, 1.09], "C": [1.51]}, "height_over_the_clean_face's_outermost_heavy_atom_ang": 3.1, "binding_energy_eV": {"r²SCAN": 291.13, "HSE06": 291.14, "PBEsol": 291.1}, "shifts": [{"from": "free EtSH's C bonded to 3 H and C", "eV": {"r²SCAN": 0.23, "HSE06": 0.23, "PBEsol": 0.18}, "initial-state_part_in_r²SCAN_eV": 1.28, "final-state_part_in_r²SCAN_eV": -1.05}], "in_r²SCAN": {"bader_charge_without_and_with_the_hole_e": [0.09, -1.11], "species'_gain_of_bader_electrons_with_the_hole": 0.11, "correction_for_the_hole's_images_already_included_eV": 2.45}}, {"line": "Si 2p3/2", "atom": "Si4", "which_is": "surface Si bonded to 3 N, and to S of the species", "atoms_like_it_with_itself": 1, "bond_lengths_ang": {"N": [1.66, 1.69, 1.69], "species S": [2.29]}, "height_over_the_clean_face's_outermost_heavy_atom_ang": 0.3, "binding_energy_eV": {"r²SCAN": 108.02, "HSE06": 108.12, "PBEsol": 107.9}, "shifts": [{"from": "the substrate's own line", "eV": {"r²SCAN": 0.63, "HSE06": 0.69, "PBEsol": 0.63}, "initial-state_part_in_r²SCAN_eV": 0.64, "final-state_part_in_r²SCAN_eV": -0.01}], "in_r²SCAN": {"bader_charge_without_and_with_the_hole_e": [3.0, 2.77], "correction_for_the_hole's_images_already_included_eV": 2.03}}], "agreement_of_the_functionals": {"shifts_whose_sign_they_agree_on": 4, "shifts_whose_sign_they_disagree_on": 0, "their_mean_span": "0.11 eV, or 13% of the shifts' mean size"}, "clean_face's_top_atoms'_binding_energies_in_r²SCAN_eV": ["Si bonded to 3 N, 0.1 Å deep: 108.28", "Si bonded to 4 N, 0.7 Å deep: 106.92", "Si bonded to 4 N, 0.6 Å deep: 108.38"], "structure": {"about": "In Å, with z along the outward normal. The atoms with lines are numbered, and the rest of the species and the slab's nearest atoms follow.", "cell_ang": [[11.558, 0.0, 0.0], [-1.572, 11.451, 0.0], [0.0, 0.0, 21.0]], "atoms": ["S1 0.00 0.00 0.00", "C2 1.30 1.30 0.26", "C3 0.63 2.62 0.55", "Si4 0.04 -0.07 -2.29", "H 1.42 3.36 0.70", "H 0.05 2.98 -0.30", "H 0.01 2.58 1.44", "H 1.94 1.34 -0.62", "H 1.88 0.93 1.11", "H 0.75 -1.11 0.18", "N -0.99 -1.24 -2.89", "N -0.47 1.51 -2.60", "N 1.67 -0.36 -2.61", "N 3.52 1.73 -2.56", "N 1.35 3.62 -2.56", "Si 0.55 2.62 -3.55", "Si 2.64 0.79 -3.55", "Si -2.00 1.99 -3.13", "Si 2.35 -1.81 -3.14", "Si -2.69 -0.98 -3.28", "Si -0.51 -2.88 -3.28", "N 1.46 1.55 -4.60", "N 1.26 -3.08 -3.06", "N -3.12 0.74 -3.06", "N -0.84 5.55 -2.55"]}, "run_times": ["the ground state of a slab in VASP, in PBEsol and then r²SCAN and then HSE06, with its answer to a field (105 atoms): 667 s on 16 vCPUs (AMD EPYC).", "a core hole of a slab in VASP, in PBEsol and then r²SCAN and then HSE06, 4 runs (105 atoms): 385 to 483 s each on 16 vCPUs (AMD EPYC, Intel Xeon)."]}